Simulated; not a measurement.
{"property": "adsorption energy", "adsorbate": "Hf(OMe)4", "adsorbate_name": "tetramethoxohafnium", "adsorbate_formula": "C4H12HfO4", "surface": "bare β-Mo₂N(001)", "series": ["Adsorption of compounds of Hf on bare β-Mo₂N(001), changing the ligands"], "definition": "The energy of the slab with one adsorbate, less those of the relaxed clean slab and the free adsorbate, so that a negative one means binding. It has no zero-point, thermal or spin–orbit term.", "method": "Plane-wave PAW DFT, with a dipole correction and Gaussian smearing of 0.2 eV, extrapolated to none. r²SCAN+rVV10 relaxed the slabs at a cutoff of 570 eV with a shifted 2×2 mesh, and their energies are single points with a Γ-centred 3×3 mesh. rev-vdW-DF2 and vdW-DF2 each relaxed the lowest structure and its references again, with no search of its own (so a looser form may be lower in it) and with the slab scaled to its own lattice, at 510 eV (570 for vdW-DF2). The free adsorbate is in a box, at Γ with 0.01 eV of smearing, relaxed from a conformer that the learned potential OrbMol chose. The DFT code's cutoffs are the middle of a smooth edge, and its single points have its search for lower electronic states. The slab's runs have no spin, though r²SCAN+rVV10 would lower the clean one's free energy at this smearing by 0.04 eV by making it magnetic, which is probably an artefact.", "slab": "The slab was cut from the bulk crystal, with 4 atomic layers. The lowest 2 are held at the bulk's places. The best arrangements from annealing with the learned potential PET-MAD-S were at most 0.01 eV lower in DFT. Its cell has 64 Mo and 32 N, and one adsorbate on one side, which is 0.69 per nm².", "search": "The learned potential PET-MAD with D3 and another learned potential proposed poses from 240 starts and 48 further moves. DFT took a few steps in 10 trials, and went on to relax 3. The search was for the whole molecule, and didn't look for its reactions, whose products may lie much lower. Starts were put in contact, so a barrier may lie between the gas and a structure here.", "known_errors": "Against 5 measured energies of small molecules on RuO₂, IrO₂ and TiN, r²SCAN+rVV10 failed our check. It missed them by 0.47 eV on average (41% of their mean), mostly binding too strongly. The other methods' errors in the energies were 31% in rev-vdW-DF2, 17% in vdW-DF2 and 36% in RPBE. None of those adsorbates had Hf. Against the RPA on its own structures, on Cu, Ru, Mo and TiN, r²SCAN+rVV10 bound molecules more strongly by 0.42 eV on average (44%, in 38 cases), and atoms and radicals by 0.45 eV (12%, in 17). rev-vdW-DF2 did so by 21% and 13%. In 70 random cases, two searches that were at least as thorough as this one differed by over 0.05 eV in five (by up to 1.2 eV, or about 50%), and in a sixth only one of them found a minimum with the molecule whole. So a lower structure is missed in a few per cent or more. In 25 cases, 1.3 to 2 times the area moved the energy by 0.02 eV on average (1%), and 0.19 at most. On ten metallic faces two more held layers moved CO's and O's energies by 0.06 eV on average (2%), and by 0.13 at most.", "notes": ["The energies count from a single molecule, but its vapour can be largely dimers or larger clusters, from which it would bind less strongly.", "The energies here count from a higher, metastable form."], "adsorption_energy_eV": {"r²SCAN+rVV10": -4.29, "rev-vdW-DF2": -3.74, "vdW-DF2": -2.83}, "agreement": "The 3 functionals agree on the sign. They span 1.46 eV, or 34% of r²SCAN+rVV10's value.", "log10_of_the_desorption_rate_per_s": {"about": "Only an estimate, which takes the binding energy for the barrier. Its prefactor of 1e16 per second is assumed, and could be off by two or three powers of ten. Each 0.1 eV of error in the energy is about another, and r²SCAN+rVV10 mostly binds too strongly, so the true rate is probably higher, and may lie outside the range. A reaction may come first.", "150 °C": {"r²SCAN+rVV10": -35, "range_over_the_functionals": [-35, -18]}, "300 °C": {"r²SCAN+rVV10": -22, "range_over_the_functionals": [-22, -9]}}, "in_r²SCAN+rVV10": {"geometry": {"about": "A bond here is a distance within 0.4 Å of the sum of two covalent radii, or 0.3 Å with H.", "binding": "4 of its O are each bonded to 1 Mo of the surface.", "bonds_to_the_surface": {"adsorbate O (which had bonds to 1 C and 1 Hf) to surface Mo (which had 3 N among its neighbours)": {"ang": [2.17, 2.17], "bond_index_ICOBI": [0.36, 0.36]}, "adsorbate O (which had bonds to 1 C and 1 Hf) to surface Mo (which had 2 N among its neighbours)": {"ang": [2.18, 2.18], "bond_index_ICOBI": [0.34, 0.34]}}, "height_of_its_lowest_Hf_over_the_outermost_Mo_and_N_ang": 1.84, "its_most_changed_bonds_free_and_adsorbed_ang": {"Hf–O": [[1.916, 2.076], [1.916, 2.075], [1.916, 2.075], [1.916, 2.074]], "C–O": [[1.391, 1.415], [1.392, 1.415], [1.391, 1.414], [1.392, 1.414]]}, "largest_move_in_the_slab_but_for_H_ang": {"N": 0.14}, "shortest_distance_to_its_periodic_images_ang": 5.59}, "parts_of_the_energy_eV": {"straining_the_slab": 0.51, "straining_the_adsorbate": 2.96, "between_its_periodic_images_without_the_slab": 0.0, "joining_the_two_in_those_shapes": -7.76}, "rVV10's_term_within_the_whole_eV": -1.08, "bader_charges_e": {"net_on_the_adsorbate's_atoms": -0.66, "at_its_closest_bonds_before_and_after": {"surface Mo (which had 3 N among its neighbours)": [0.94, 0.97], "adsorbate O (which had bonds to 1 C and 1 Hf)": [-1.27, -1.24], "surface Mo (which had 2 N among its neighbours)": [0.62, 0.77]}}, "dipole_of_the_free_adsorbate_debye": 0.01, "work_function_clean_and_covered_eV": [3.79, 2.93], "d_band_centre_of_the_clean_site_from_the_fermi_level_eV": {"Mo": -0.35}, "other_relaxed_structures": [{"binding": "4 of its O are each bonded to 1 Mo of the surface.", "closest_bonds": ["adsorbate O (which had bonds to 1 C and 1 Hf) to surface Mo (which had 3 N among its neighbours), 2.16 Å", "adsorbate O (which had bonds to 1 C and 1 Hf) to surface Mo (which had 3 N among its neighbours), 2.17 Å"], "energy_from_the_same_zero_eV": -4.25}, {"binding": "Its Hf is bonded to 1 N of the surface; 3 of its O are each bonded to 1 Mo of the surface.", "closest_bonds": ["adsorbate Hf (which had bonds to 4 O) to surface N (which had bonds to 5 Mo), 2.21 Å", "adsorbate O (which had bonds to 1 C and 1 Hf) to surface Mo (which had 3 N among its neighbours), 2.12 Å"], "energy_from_the_same_zero_eV": -4.01}], "structure": {"about": "In Å, from the slab's nearest atom, with z along the outward normal.", "cell_ang": [[12.014, 0.0, 0.0], [0.0, 12.014, 0.0], [0.0, 0.0, 30.0]], "adsorbate": ["Hf 1.51 -1.46 1.91", "C 4.15 -3.00 2.96", "O 2.98 -2.91 2.17", "H 3.88 -3.00 4.02", "H 4.68 -3.93 2.73", "H 4.81 -2.15 2.76", "C 0.00 -4.11 2.90", "O 0.07 -2.94 2.11", "H -0.90 -4.69 2.63", "H 0.89 -4.74 2.75", "H -0.06 -3.85 3.96", "C -1.12 0.08 2.96", "O 0.05 -0.02 2.17", "H -1.64 1.01 2.73", "H -0.84 0.08 4.02", "H -1.79 -0.77 2.76", "C 3.02 1.19 2.90", "O 2.96 0.01 2.11", "H 3.09 0.92 3.96", "H 3.92 1.76 2.63", "H 2.13 1.81 2.75"], "nearest_atoms_of_the_slab": ["Mo 0.00 0.00 0.00", "Mo 3.03 -2.93 0.00", "Mo 0.02 -2.99 -0.07", "Mo 3.01 0.06 -0.07", "N 4.61 -1.46 0.16", "N 1.51 1.61 0.13", "N 1.52 -4.54 0.13", "N -1.58 -1.47 0.16", "Mo 3.05 3.13 -0.07", "Mo -0.02 -6.06 -0.07", "Mo -3.02 0.03 -0.17", "Mo 6.05 -2.96 -0.17", "Mo -2.97 3.01 -0.06", "Mo 6.00 -5.94 -0.06", "Mo 1.51 -1.46 -1.79", "N 4.55 4.56 0.27", "Mo 6.02 3.04 -0.16", "Mo -2.99 -5.97 -0.16", "N -1.52 -7.49 0.27", "N 7.51 -4.50 0.27", "N -4.49 1.57 0.27", "Mo 6.09 0.07 -0.07", "Mo 0.02 3.05 -0.17", "Mo -3.06 -2.99 -0.07", "Mo 3.01 -5.98 -0.17"]}}, "as_the_other_functionals_relaxed_it": {"rev-vdW-DF2": {"lattice_longer_by_percent": 0.3, "bond_from_its_O_to_Mo_ang": 2.16}, "vdW-DF2": {"lattice_longer_by_percent": 2.9, "bond_from_its_O_to_Mo_ang": 2.23}}, "orbital_levels_from_the_vacuum_eV": {"about": "An empty level within 1.2 eV of the vacuum is left out.", "r²SCAN+rVV10": {"free_adsorbate": {"highest_filled": -6.27}}}, "runs_below": "They are those on the slab with its adsorbate, and any that ran out of memory. The references' had like inputs, and are left out with their warnings. The first steps were stopped after six on purpose, which the DFT code can call a failure.", "run_times": ["run in the DFT code that needed more memory, 2 runs: 59 to 340 s each on 8 vCPUs (AMD EPYC).", "relaxations with a learned potential, and not DFT (117 atoms): 47 s on one shared H100.", "search for poses with the learned potential PET-MAD-S 1.6.0 and D3 (117 atoms): 1,717 s on 16 vCPUs (AMD EPYC).", "r²SCAN+rVV10 first steps from several poses in the DFT code, 3 runs (117 atoms): 790 to 3,449 s each on 8 vCPUs (AMD EPYC, Intel Xeon).", "r²SCAN+rVV10 relaxation, 3 runs (117 atoms): 754 to 1,258 s each on 8 vCPUs (AMD EPYC, Intel Xeon).", "r²SCAN+rVV10 single point, 3 runs (117 atoms): 546 to 1,577 s each on 16 vCPUs (Intel Xeon).", "rev-vdW-DF2 relaxation (117 atoms): 762 s on 8 vCPUs (Intel Xeon).", "rev-vdW-DF2 single point (117 atoms): 174 s on 16 vCPUs (Intel Xeon).", "vdW-DF2 relaxation (117 atoms): 786 s on 16 vCPUs (AMD EPYC).", "vdW-DF2 single point (117 atoms): 239 s on 16 vCPUs (Intel Xeon)."]}